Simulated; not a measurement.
{"formula": "Hf3Mn2Au", "space_group": "P4/mmm", "property": "plasma frequency and Fermi velocity", "method": {"name": "r²SCAN", "program": "The DFT code and BoltzTraP2 26.3.1", "known_error": "In our tests on 28 metals, its plasma frequencies missed the measured ones by 13% in the median and were mostly too high, most of all in the magnets Fe and FeSn, at 1.7 and 2.6 times the measured."}, "notes": ["BoltzTraP2 interpolated the bands from 675 irreducible k-points. The sums over the Fermi surface are at 300 K, without spin–orbit coupling. The plasma frequency is Drude's, unscreened. All electrons are taken to have one mean free path λ, which isn't calculated. Correlations that make electrons heavier are left out.", "These are the figures of the magnetic order that is given, and can change much with that order.", "The remaining notes are on the crystal's structure and ground state.", "r²SCAN can give a metal moments that are too large, or that the real one lacks, and can choose the wrong order.", "r²SCAN's large moments on Mn made several metals' volumes over 5% too large in our tests."], "values": {"plasma_frequency_eV": 3.88, "rms_fermi_velocity_1e5_m_per_s": 3.2, "resistivity_times_mean_free_path_1e-16_ohm_m2": 11.4, "lowest_plasma_frequency_eV": 1.78, "highest_plasma_frequency_eV": 4.59, "resistivity_times_mean_free_path_along_best_axis_1e-16_ohm_m2": 8.38, "resistivity_times_mean_free_path_along_worst_axis_1e-16_ohm_m2": 40.3}, "structure": {"cell": {"a": 3.243, "c": 10.38}, "sites": [["Hf", "1a", 0, 0, 0], ["Hf", "2g", 0, 0, 0.3214], ["Mn", "2h", 0.5, 0.5, 0.1621], ["Au", "1d", 0.5, 0.5, 0.5]], "relaxed_in": "r²SCAN", "starting_structure": "a calculated one from the Alexandria database"}, "ground_state": {"method": "r²SCAN", "program": "dft", "energy_above_hull_meV_per_atom": 130, "magnetic_order": "antiferromagnetic"}, "notes_on_the_results": {"notes": ["The plasma frequency is 4.59 eV in the ab plane and 1.78 along c, with a root mean square of 3.88. On their own k-mesh, these sums have 1.03 states per eV and atom at the Fermi level.", "The resistivity times λ is 8.38 × 10⁻¹⁶ Ω m² in the ab plane and 40.3 along c, with a harmonic mean of 11.4."]}, "run_times": {"this_property": ["r²SCAN single point with band energies, 8 runs (12 atoms, 484 k-points, spin-polarised): from 32 s (bands at 56 k-points) to 2.7 min (bands at 320 k-points) on 16 vCPUs, summing to 11 min.", "BoltzTraP2, band interpolation and Boltzmann transport, 4 runs (12 atoms, 26 bands): from 6 s (56 irreducible k-points) to 11 s (675 irreducible k-points) on 4 vCPUs (AMD EPYC), summing to 31 s.", "Together these used 2.9 vCPU-hours."]}}